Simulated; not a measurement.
{"formula": "BaMgSi", "space_group": "Pnma", "property": "lattice thermal conductivity", "of": {"temperature_K": 300}, "method": {"name": "the phonons' Boltzmann equation with three-phonon, four-phonon and isotope scattering, and wave-like tunnelling between branches, on forces from r²SCAN", "program": "The DFT code, phono3py 4.13 and FourPhonon 1.3, with our own scripts for the force constants", "known_error": "In our test of r²SCAN near 300 K on 44 crystals that are bonded in three dimensions, it lay typically 13% above single crystals' measured values and 50% above polycrystals', and one in ten was off by a factor of 2."}, "notes": ["Ba and Mg are ordered here on sites with like surroundings, over which a real sample may mix them at random. The conductivity is the ordered model's. Scattering by disorder is left out, so the disordered alloy's may be several times lower, above all where it mixes unlike masses.", "The conductivity is a mean over directions, for the perfect lattice as it is at 0 K, whether or not that survives to this temperature.", "The force constants were fitted to the forces in 118 randomly displaced supercells, without the long-range forces of Born charges, for which the crystal's gap in r²SCAN is too narrow.", "The strongest bonds set the cubic forces' share, which says little of a loosely held atom.", "The carriers' medians are weighted by the heat that each mode carries, and that of the free path needn't be the product of the other two. These medians follow whichever modes still carry the heat, so more scattering can raise them.", "Branches are counted from the lowest at each wavevector.", "The phonons' mesh has 637 wavevectors, and a listed mode's share of the heat is that of all its equivalent wavevectors together. The modes nearest Γ also stand for the longer waves that the mesh misses, so their shares, and those of the lowest frequencies, depend on the mesh.", "Tunnelling between branches is in the conductivity, and is left out of the shares of the heat and of the medians.", "Wavevectors q are in the reciprocal axes of the conventional cell."], "caution": "The crystal's structure or ground state is in some doubt; see the notes after the results.", "values": {"conductivity_W_per_m_K": 2.4, "conductivity_by_axis_W_per_m_K": {"a": 2.5, "b": 3.0, "c": 1.6}, "isotopically_pure_conductivity_W_per_m_K": 2.4, "conductivity_in_100_nm_grains_W_per_m_K": 1.7, "conductivity_by_axis_within_one_100_nm_grain_W_per_m_K": {"a": 1.6, "b": 2.1, "c": 1.3}, "frequency_below_which_heat_is_carried_in_100_nm_grains_cm-1": {"50%": 51, "90%": 173}, "percent_of_heat_by_the_lowest_three_branches_in_100_nm_grains": 64, "lattice_thermal_diffusivity_mm2_per_s": 1.7, "isochoric_heat_capacity_MJ_per_m3_K": 1.4, "heat_carriers": {"median_free_path_nm": 33, "median_speed_km_per_s": 2.3, "median_lifetime_ps": 12, "percent_of_heat_capacity_that_carries_half_the_heat": 0.98}, "frequency_below_which_heat_is_carried_cm-1": {"50%": 43, "90%": 96}, "percent_of_heat_by_frequency_cm-1": {"0 to 20": 8, "20 to 40": 35, "40 to 60": 33, "60 to 80": 9, "80 to 100": 5, "100 to 120": 0, "120 to 140": 0, "140 to 160": 1, "160 to 180": 2, "180 to 200": 3, "over 200": 3}, "percent_of_heat_by_branch": {"1": 20, "2": 24, "3": 29, "4": 6, "5": 2, "6": 2, "7 to 36": 18}, "modes_that_carry_the_most_heat": [{"branch": 3, "at": "q = (1/7, 1/13, 0)", "equivalent_wavevectors": 4, "frequency_cm-1": 37, "speed_km_per_s": 4.3, "lifetime_ps": 41, "percent_of_heat": 4.3}, {"branch": 3, "at": "q = (1/7, 0, 0)", "equivalent_wavevectors": 2, "frequency_cm-1": 28, "speed_km_per_s": 4.8, "lifetime_ps": 46, "percent_of_heat": 3.6}, {"branch": 3, "at": "q = (1/7, 1/13, 1/7)", "equivalent_wavevectors": 8, "frequency_cm-1": 43, "speed_km_per_s": 4.0, "lifetime_ps": 19, "percent_of_heat": 3.1}, {"branch": 3, "at": "q = (0, 1/13, 0)", "equivalent_wavevectors": 2, "frequency_cm-1": 24, "speed_km_per_s": 4.3, "lifetime_ps": 53, "percent_of_heat": 3.0}, {"branch": 3, "at": "q = (0, 1/13, 1/7)", "equivalent_wavevectors": 4, "frequency_cm-1": 36, "speed_km_per_s": 4.4, "lifetime_ps": 19, "percent_of_heat": 2.0}, {"branch": 1, "at": "q = (0, 1/13, 0)", "equivalent_wavevectors": 2, "frequency_cm-1": 16, "speed_km_per_s": 3.0, "lifetime_ps": 59, "percent_of_heat": 1.6}, {"branch": 3, "at": "q = (1/7, 0, 1/7)", "equivalent_wavevectors": 4, "frequency_cm-1": 33, "speed_km_per_s": 4.2, "lifetime_ps": 16, "percent_of_heat": 1.6}, {"branch": 2, "at": "q = (1/7, 1/13, 1/7)", "equivalent_wavevectors": 8, "frequency_cm-1": 28, "speed_km_per_s": 2.8, "lifetime_ps": 21, "percent_of_heat": 1.6}], "heat_capacity_weighted_anharmonic_linewidth_percent_of_frequency": 2.3, "cubic_forces_at_classical_thermal_displacements_percent_of_harmonic": 18, "four_phonon_percent_of_heat_carrying_phonons_scattering": 8, "tunnelling_percent_of_conductivity": 5}, "structure": {"cell": {"a": 8.227, "b": 4.787, "c": 8.505}, "sites": [["Ba", "4c", 0.0125, 0.25, 0.18], ["Mg", "4c", 0.1411, 0.25, 0.5672], ["Si", "4c", 0.2989, 0.25, 0.8928]], "relaxed_in": "r²SCAN", "starting_structure": "a calculated one from the Open Quantum Materials Database"}, "ground_state": {"method": "r²SCAN", "program": "dft", "energy_above_hull_meV_per_atom": 53, "magnetic_order": "none"}, "notes_on_the_results": {"notes": ["The conductivity would be 9% higher without four-phonon scattering, and 2% lower in the relaxation-time approximation.", "Our own correction for the longest sound waves, which phono3py's mesh samples poorly, gives 12% of the conductivity.", "The grains' walls are taken to scatter every phonon. The conductivity in grains includes 0.13 W/(m K) of tunnelling, which was calculated again with the walls' scattering added to the modes' widths. The values by axis within one grain include tunnelling.", "Tunnelling isn't calculated again for the mean values without four-phonon scattering and with one isotope of each element, but is held at 0.13 W/(m K).", "By the fitted force constants, the lowest optical mode at Γ is 61 cm⁻¹, moving the atoms mostly along c, with 91% of its kinetic energy on Ba; and the lowest mode of the waves that double the cell, at q = (1/2, 0, 0), is 42 cm⁻¹, moving the atoms mostly along c, with 80% of its kinetic energy on Ba and 11% on Mg. A mode can be low because its atoms are heavy, so these shares needn't show which atom is held most loosely.", "A separate calculation of its harmonic spectrum, by frozen waves, found no imaginary mode at its own wavevectors.", "The remaining notes are on the crystal's structure and ground state.", "The crystal lies 53 meV per atom above another structure of this formula, a measured one (COD 9008329) in space group P4/nmm.", "In r²SCAN, a gap as narrow as this crystal's is often half the real one, or less."]}, "run_times": {"this_property": ["Drawing of randomly displaced supercells: 1 s on 4 vCPUs (AMD EPYC).", "r²SCAN single point, 122 runs: from 14 s (36 atoms, 15 k-points) to 64 s (60 atoms, 40 k-points) on 16 vCPUs (AMD EPYC), summing to 51 min.", "phono3py and FourPhonon, phonon Boltzmann transport with three-phonon scattering and randomly sampled four-phonon processes, after a fit of force constants to given forces (12 atoms, 637 three-phonon q-points): 3.1 min on 16 vCPUs (AMD EPYC).", "Together these used 15 vCPU-hours."]}}